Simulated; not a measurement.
{"formula": "TlH5P2O8", "space_group": "C2/c", "property": "Seebeck coefficient against doping and temperature", "of": {"carriers": "holes"}, "method": {"name": "Boltzmann equation at a constant relaxation time, on r²SCAN's bands with spin–orbit coupling", "program": "The DFT code and BoltzTraP2 26.3.1", "known_error": "In our only tests with gaps over 1 eV in r²SCAN, on three oxides and TiCoSb, whose gaps reach 2.2 eV, it fell short of all 14 measured coefficients, typically by a third. Our checks add no k-points between the lines that a note describes, so a value can occasionally be off by several times what they show, above all where many bands cross near an edge, as in a supercell."}, "notes": ["Each mass is that of one parabolic band with as many holes and the same conductivity or Seebeck coefficient.", "The values without an axis are for grains of all orientations side by side. In so low a symmetry the axes are the conductivity's principal ones, which are found anew at each doping and temperature.", "While one sign of carrier conducts, the coefficient depends on how the relaxation time changes with energy, and not on its length. The second set of values has scattering in proportion to the density of states, which in doped crystals missed measurements by more, nearly always falling short, and sometimes had the wrong sign.", "Doping only moves the Fermi level in the static crystal's bands, which is crude at 10²¹ per cm³. Phonon drag and polarons are left out, and whether the crystal can be so doped or so heated isn't calculated.", "The remaining notes are on the crystal's structure and ground state.", "The gap in r²SCAN is typically 20 to 30% too narrow, by our tests.", "With spin–orbit coupling a gap in r²SCAN is usually too narrow, so it needn't be nearer the real one than the gap without."], "caution": "Some of these results are doubtful; see the notes after them.", "structure": {"cell": {"a": 10.198, "b": 7.78, "c": 9.594, "beta": 102.09}, "sites": [["Tl", "4a", 0, 0, 0], ["H", "4e", 0, 0.3015, 0.25], ["H", "8f", 0.1598, 0.4578, 0.4806], ["H", "8f", 0.1812, 0.268, 0.8228], ["P", "8f", 0.1831, 0.4434, 0.1965], ["O", "8f", 0.0801, 0.2979, 0.1752], ["O", "8f", 0.1516, 0.4164, 0.5773], ["O", "8f", 0.1787, 0.1371, 0.8173], ["O", "8f", 0.1922, 0.4631, 0.8364]], "relaxed_in": "r²SCAN", "starting_structure": "a measured one from the Crystallography Open Database"}, "values": {"net_doping_per_cm3": [1e+18, 1e+19, 1e+20, 1e+21], "seebeck_coefficient_microvolt_per_K": {"300 K": [697, 499, 307, 144], "600 K": [797, 598, 401, 209], "900 K": [831, 633, 434, 237]}, "seebeck_coefficient_with_scattering_by_density_of_states_microvolt_per_K": {"300 K": [608, 410, 217, 63], "600 K": [750, 552, 356, 182], "900 K": [813, 614, 417, 228]}, "seebeck_coefficient_by_axis_microvolt_per_K": {"best conducting": {"300 K": [694, 496, 302, 131], "600 K": [783, 584, 387, 194], "900 K": [821, 623, 424, 228]}, "second": {"300 K": [692, 494, 302, 151], "600 K": [805, 607, 409, 218], "900 K": [833, 634, 436, 236]}, "third": {"300 K": [717, 520, 329, 173], "600 K": [821, 622, 425, 231], "900 K": [852, 653, 455, 256]}}, "conductivity_over_relaxation_time_1e18_per_ohm_m_s": {"300 K": [0.0038, 0.037, 0.36, 2.5], "600 K": [0.0021, 0.021, 0.21, 1.9], "900 K": [0.0016, 0.016, 0.16, 1.5]}, "conductivity_over_relaxation_time_by_axis_1e18_per_ohm_m_s": {"best conducting": {"300 K": [0.0062, 0.062, 0.59, 4.2], "600 K": [0.0032, 0.032, 0.31, 2.7], "900 K": [0.0024, 0.024, 0.23, 2.2]}, "second": {"300 K": [0.0032, 0.032, 0.3, 2.0], "600 K": [0.0018, 0.018, 0.18, 1.6], "900 K": [0.0015, 0.015, 0.15, 1.4]}, "third": {"300 K": [0.0019, 0.018, 0.18, 1.4], "600 K": [0.0013, 0.013, 0.12, 1.2], "900 K": [0.0011, 0.011, 0.11, 1.1]}}, "fermi_level_below_the_valence_band_top_eV": {"300 K": [-0.15, -0.09, -0.03, 0.04], "600 K": [-0.37, -0.25, -0.13, 0.0], "900 K": [-0.61, -0.43, -0.25, -0.06]}, "conductivity_mass_in_electron_masses": {"300 K": [7.5, 7.5, 7.9, 11], "600 K": [13, 13, 14, 15], "900 K": [17, 17, 17, 18]}, "seebeck_mass_in_electron_masses": {"300 K": [4.8, 4.9, 5.0, 5.8], "600 K": [5.2, 5.2, 5.2, 5.2], "900 K": [4.6, 4.6, 4.5, 4.4]}, "highest_power_factor_over_relaxation_time_1e10_W_per_m_K2_s": {"300 K": 5.3, "600 K": 8.1, "900 K": 8.6}, "doping_at_that_power_factor_per_cm3": {"300 K": 8e+20, "600 K": 1e+21, "900 K": 1e+21}, "seebeck_coefficient_at_that_power_factor_microvolt_per_K": {"300 K": 160, "600 K": 209, "900 K": 237}, "gap_of_these_bands_eV": 5.32}, "ground_state": {"method": "r²SCAN", "program": "dft", "energy_above_hull_meV_per_atom": 0, "magnetic_order": "none"}, "notes_on_the_results": {"notes": ["The holes are so heavy that they may hop rather than move in bands, which the calculation assumes.", "The bands have a gap of 5.32 eV, against a gap of 5.77 eV without spin–orbit coupling.", "Within 0.3 eV of their top, the valence bands have maxima at Γ (one valley) and at a point near k = (0, 0.67, 0.5) (2 valleys, 0.09 eV lower). Here k is in the reciprocal axes of the conventional cell. Valleys with a barrier of under 15 meV between them count as one. Where two bands cross, the interpolation can make the crossing look like a valley.", "The sums count the calculated bands' states within 1.2 eV of the band edges, with BoltzTraP2's limit on the Fermi function's argument (fd._FD_XMAX) set to 60. For the second set, our script finds the mean squared velocity at each energy in bins of 0.005 meV, on up to eight randomly shifted k-meshes.", "BoltzTraP2 interpolated the bands from 253 k-points that symmetry leaves distinct, and misses further points near the edges by about 1 meV. The crystal's lattice planes lie up to 9.4 Å apart, so each k-point near a band edge was put on a line of 12 across the zone, at right angles to those planes. As a check, the sums were repeated with lines of half as many, and with a Fourier series that is smoother from one line to the next, each time with other random shifts. That changes the given tables of Seebeck coefficients and conductivities by 2% or less, with a coefficient's size taken as at least 86 μV/K and at most 500.", "The highest power factor is sought among the dopings of 10¹⁷ to 10²¹ per cm³ that give the coefficient the carriers' own sign, and leave the Fermi level within 0.5 eV of the gap. At 600 and 900 K it is still rising at one of those limits."]}, "run_times": {"this_property": ["r²SCAN+SOC single point with band energies, 2 runs (32 atoms, 30 k-points): 27 s (bands at 34 k-points) and 34 s (bands at 40 k-points) on 16 vCPUs (AMD EPYC).", "r²SCAN+SOC single point with band energies (32 atoms, 30 k-points, bands at 205 k-points): 5.6 min on 16 vCPUs (Intel Xeon).", "BoltzTraP2, band interpolation and Boltzmann transport, 3 runs (32 atoms, 16 bands): from 15 s to 26 s (both of those: 253 irreducible k-points) on 4 vCPUs (AMD EPYC), summing to 65 s.", "BoltzTraP2, band interpolation and search for valleys (32 atoms, 16 bands, 54 irreducible k-points): 2 s on 4 vCPUs (Intel Xeon).", "Together these used 1.8 vCPU-hours."]}}